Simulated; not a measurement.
{"formula": "Ag2CdSiTe3Se", "space_group": "Cm", "property": "relaxed structure and formation energy", "method": {"name": "r²SCAN+rVV10", "program": "dft", "known_error": "On compounds with a large volume per atom in our tests, it missed measured formation enthalpies by 0.06 eV per atom and volumes by 1.7% on average. Its competing phases and elements may have used one too. Put on one zero, their energies agreed within 0.13 meV per atom in nine of ten, but about one magnetic run in fifty ended in another state."}, "notes": ["A learned potential took the relaxation's first steps, and DFT finished it. No distortion of lower symmetry was looked for, except any that an order of spins or orbitals brings, so the crystal may be unstable against one.", "The values with spin–orbit coupling rest on a further run, with no atom moved. All the others leave it out.", "The hull is built from a list of measured and predicted phases of these elements, in the same method. Most of those were relaxed by a learned potential and then loosely by DFT, which in a few left the potential's cell as it was.", "In our tests the cohesive energies of 22 transition metals missed by 0.4 eV per atom on average, and a compound carries its elements' errors in proportion.", "A label such as Te1 counts that element's sites, in the structure's order.", "The formation energy is relative to fcc Ag, hcp Cd, diamond Si, trigonal Te and trigonal Se.", "Our list of phases has no other structure of this formula, so none was compared.", "r²SCAN+rVV10 puts Cu's and Ag's filled d levels too high, so such a compound's gap is typically 0.6 to 1.1 eV too narrow, and can close.", "With spin–orbit coupling a gap in r²SCAN+rVV10 is usually too narrow, so it needn't be nearer the real one than the gap without."], "caution": "Some of these results are doubtful; see the notes after them.", "values": {"formation_energy_eV_per_atom": -0.23, "energy_above_hull_meV_per_atom": 41, "cohesive_energy_eV_per_atom": 3.07, "band_gap_eV": 0.68, "gap_is_direct": true, "least_direct_gap_eV": 0.68, "density_g_per_cm3": 5.77, "volume_Å3_per_atom": 29.42, "magnetic_order": "none", "formation_energy_with_spin_orbit_eV_per_atom": -0.223, "band_gap_with_spin_orbit_eV": 0.56, "least_direct_gap_with_spin_orbit_eV": 0.56, "dimensions_of_bonding": 3, "is_polar": true, "nearest_neighbours_Å": {"Si–Se": 2.3, "Si–Te": 2.52, "Ag–Se": 2.62, "Cd–Se": 2.74}, "neighbours": {"Ag": "1 Se at 2.62 Å and 3 Te (1 at 2.74, 1 at 2.77 and 1 at 2.78 Å) [AgSeTe₃ tetrahedron, angles 102 to 118°]", "Cd": "1 Se at 2.74 Å and 3 Te (2 at 2.84 and 1 at 2.86 Å) [CdSeTe₃ tetrahedron, angles 104 to 117°]", "Si": "1 Se at 2.30 Å and 3 Te (2 at 2.52 and 1 at 2.54 Å) [SiSeTe₃ tetrahedron, angles 104 to 114°]", "Te1": "1 Si at 2.54 Å, 2 Ag at 2.77 Å and 1 Cd at 2.86 Å", "Te2": "1 Si at 2.52 Å, 2 Ag at 2.74 and 2.78 Å and 1 Cd at 2.84 Å", "Se": "1 Si at 2.30 Å, 2 Ag at 2.62 Å and 1 Cd at 2.74 Å"}, "lowest_mixture_of_other_formulas": [{"formula": "Ag8SiTe6", "space_group": "Pmn2_1", "share_of_atoms": 0.469, "formation_energy_eV_per_atom": -0.085, "structure_is_from": "Alexandria"}, {"formula": "CdTe", "space_group": "F-43m", "share_of_atoms": 0.25, "formation_energy_eV_per_atom": -0.517, "structure_is_from": "the Materials Project"}, {"formula": "SiSe2", "space_group": "P2_1/c", "share_of_atoms": 0.188, "formation_energy_eV_per_atom": -0.504, "structure_is_by_analogy": true}, {"formula": "SiTe2", "space_group": "P2_1/c", "share_of_atoms": 0.094, "formation_energy_eV_per_atom": -0.082, "structure_is_by_analogy": true}], "energy_above_that_mixture_meV_per_atom": 41}, "structure": {"cell": {"a": 8.649, "b": 8.768, "c": 7.509, "beta": 124.24}, "sites": [["Ag", "4b", 0, 0.2339, 0], ["Cd", "2a", 0.508, 0, 0.4807], ["Si", "2a", 0.0165, 0, 0.4788], ["Te", "2a", 0.6615, 0, 0.2288], ["Te", "4b", 0.1205, 0.2275, 0.7269], ["Se", "2a", 0.1258, 0, 0.262]], "relaxed_in": "r²SCAN+rVV10", "before_relaxation": {"source": "a calculated one from the Open Quantum Materials Database", "space_group": "Cm", "cell": {"a": 8.792, "b": 8.905, "c": 7.626, "beta": 124.61}, "sites": [["Ag", "4b", 0, 0.2365, 0], ["Cd", "2a", 0.4871, 0, 0.481], ["Si", "2a", 0.0029, 0, 0.4808], ["Te", "2a", 0.6478, 0, 0.2355], ["Te", "4b", 0.1174, 0.2276, 0.7291], ["Se", "2a", 0.1059, 0, 0.2578]]}}, "notes_on_the_results": {"notes": ["With a gap as narrow as this crystal's, r²SCAN+rVV10 can put the wrong valley lowest, as it does in Ge.", "Through its 3 Te and 1 Se, Ag shares corners with 4 Ag (Ag–Se/Te–Ag 103 to 115°), 4 Cd and 4 Si. Through its 3 Te and 1 Se, Cd shares corners with 8 Ag and 4 Si. Through its 3 Te and 1 Se, Si shares corners with 8 Ag and 4 Cd.", "The SiSe₂ in the mixture lies 15 meV per atom below a measured form, which is in space group Ibam (COD 2107125).", "No moments survive from a start with parallel spins.", "The band gap is direct, at Γ. The valence bands are as high at the zone-boundary point k = (1, 0, −0.5), to within 0.01 eV. Here k is in the reciprocal axes of the conventional cell."]}, "run_times": {"relaxation_and_ground_state": ["The learned potential PET-MAD, first guess at the structure, which DFT may not use (8 atoms): 12 s on 4 vCPUs (Intel Xeon).", "r²SCAN+rVV10 single point, 3 runs (8 atoms): from 12 s (60 k-points) to 24 s (180 k-points) on 4 vCPUs (AMD EPYC), summing to 53 s.", "r²SCAN+rVV10 single point (8 atoms, 6×6×6 k-mesh): 12 s on 16 vCPUs (AMD EPYC).", "r²SCAN+rVV10 relaxation (8 atoms, 75 k-points, 7 steps): 15 s on 16 vCPUs (AMD EPYC).", "r²SCAN+rVV10 single point with band energies (8 atoms, 100 k-points, bands at 178 k-points): 15 s on 16 vCPUs (AMD EPYC).", "r²SCAN+rVV10 single point with band energies, 2 runs (8 atoms, 100 k-points): 17 s (bands at 15 k-points) and 19 s (bands at 29 k-points) on 4 vCPUs (AMD EPYC).", "r²SCAN+rVV10+SOC single point with band energies, 2 runs (8 atoms, 60 k-points): 19 s (bands at 9 k-points) and 32 s (with a search for the band edges over many further k-points) on 16 vCPUs (AMD EPYC).", "Together these used 32 vCPU-minutes."]}}